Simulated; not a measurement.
{"formula": "Mg2(PO4)Cl", "space_group": "Pna2_1", "property": "orbital make-up of the electronic states", "method": {"name": "r²SCAN, with Löwdin's projections of the states", "program": "our DFT code", "known_error": "In our tests on 61 crystals, our DFT code and VASP agreed within 0.05 eV on a centre and 1 point on a share nine times in ten, but another choice of orbitals often changes a share by 10 to 60% of itself, and typically moves a centre by 0.1 eV, or by 0.3 for an early metal's d and 0.7 for a metal's p."}, "notes": ["Our DFT code projects the states on free atoms' orbitals, made orthogonal by Löwdin's method, and our own script averages over energy, so counts and shares are approximate.", "A shell's centre is the mean energy of the middle 80% of its filled states, over all its element's atoms, and its marks are the means around their 10% and 90% points. Its count includes its share of the bonds, so a formally empty shell has one too.", "What a shell has below the lowest energy that is counted, as in the 2s bands of N, O and F, is left out, so its count can be short.", "Energies are from the valence-band top, and states are counted down to −12 eV. A shell may have gaps between its marks, so its centre is a mean and needn't be a level. Weight in a distant band can pull a mark far out, and the centre too.", "The shares of the highest filled and the lowest empty state are means over any states that are degenerate with them. Those within 0.3 eV can differ, since a flatter band nearby can outweigh that state.", "The remaining notes are on the crystal's structure and ground state.", "The gap in r²SCAN is typically 20 to 30% too narrow, by our tests."], "caution": "Some of these results are doubtful; see the notes after them.", "values": {"filled_shells": {"P 3p": {"electrons_per_atom": 1.0, "centre_eV": -5.07, "lower_mark_eV": -5.8, "upper_mark_eV": -3.1}, "O 2p": {"electrons_per_atom": 5.2, "centre_eV": -2.8, "lower_mark_eV": -5.9, "upper_mark_eV": -0.6}, "Cl 3p": {"electrons_per_atom": 5.8, "centre_eV": -1.11, "lower_mark_eV": -2.8, "upper_mark_eV": -0.1}}, "shares_within_0.3_eV_of_the_valence_band_top_percent": {"Cl 3p": 67, "O 2p": 32, "the rest": 1}, "shares_within_0.3_eV_of_the_conduction_band_bottom_percent": {"O 2p": 2, "Cl 3p": 1, "the rest": 97}, "shares_of_the_highest_filled_state_percent": {"Cl 3p": 69, "O 2p": 30, "the rest": 1}, "shares_of_the_lowest_empty_state_percent": {"the rest": 99}}, "structure": {"cell": {"a": 10.961, "b": 7.913, "c": 4.812}, "sites": [["Mg", "4a", 0.1213, 0.0978, 0], ["Mg", "4a", 0.1276, 0.6644, 0.007], ["P", "4a", 0.167, 0.88, 0.4516], ["O", "4a", 0.0425, 0.8781, 0.2945], ["O", "4a", 0.1521, 0.8808, 0.7679], ["O", "4a", 0.2305, 0.0405, 0.3457], ["O", "4a", 0.2335, 0.7215, 0.3465], ["Cl", "4a", 0.0623, 0.3775, 0.2544]], "relaxed_in": "r²SCAN", "starting_structure": "a calculated one from the Materials Project"}, "ground_state": {"method": "r²SCAN", "program": "our DFT code", "energy_above_hull_meV_per_atom": 3, "magnetic_order": "none"}, "notes_on_the_results": {"notes": ["The rest of the states lies in shells that aren't named, such as most elements' outer s, or in no orbital, as between the atoms. At the conduction-band bottom it is so large that the named shells are a poor description. Most metals' empty p shells aren't projected on, so their neighbours' counts and shares take in part of that weight."]}, "run_times": {"this_property": ["Our DFT code, r²SCAN single point with density of states (32 atoms, 60 k-points, 420-point k-mesh for the density of states): 94 s on 16 vCPUs (AMD EPYC)."]}}